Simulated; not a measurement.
{"formula": "ZrO2", "space_group": "P2_1/c", "property": "a dopant's or impurity's charge states, levels and formation energy", "of": {"defect": "As on Zr's site"}, "series": ["Guests on Zr's site in ZrO2 (P2_1/c)", "As on Zr's site in different crystals"], "results": {"r²SCAN": {"method": {"name": "r²SCAN supercell at one k-point, searched from several starting structures in PBEsol, with more supplied afterwards, corrected for its size, and set against HSE06's band edges, with the energies of the states that are stable or nearly so from a larger supercell of 144 atoms", "program": "VASP 6.6.1 for the supercells and the alignment of the band edges, and our DFT code for the host's permittivities, gap in HSE06 and competing phases, with our own scripts for the search, the relaxations and the size correction", "known_error": "As it's run here, 16 levels of single donors were 0.12 eV from measured ones on average, or 39% of their mean depth. It gave no value for 4 more, which may be the harder ones. The tests of the method as it's run here weren't blind: the calculation, and our rules for which values count, were refined after results on those cases had been seen, though nothing was fitted to them. With earlier builds and no larger supercell, a blind test missed our pass mark on 20 donors, whose depths were 0.15 eV from measured ones on average (75% of the mean depth). Formation energies were checked only for 8 interstitial 3d metals in Si, and were 0.43 eV (16%) from measured ones on average, and mostly too low.", "formation_energies": "They are VASP's, all lowered by 0.01 eV, which is our DFT code's difference from it on single points at a charge of −1, each with its own elements. That is because VASP's PAW files here are lighter."}, "values": {"host_band_gap_in_HSE06_eV": 5.21, "stable_charges": [1, -1, -5], "further_charges_may_be_stable": true, "transition_levels": [{"charges": "+1/-1", "above_valence_band_eV": 2.32, "below_conduction_band_eV": 2.89}, {"charges": "-1/-5", "above_valence_band_eV": 4.91, "below_conduction_band_eV": 0.29}], "formation_energy_with_fermi_level_at_valence_band_top_eV": {"+1": -0.99, "0": 1.73, "-1": 3.65, "-2": 9.03, "-3": 13.78, "-4": 18.79, "-5": 23.3}, "formation_energy_with_fermi_level_in_mid_gap_eV": 1.04, "growth_for_these_energies": {"favours_the_defect": "most", "chemical_potentials_from_elements_at_0_K_eV": {"As": -0.79, "Zr": -8.09}, "in_equilibrium_with": ["solid As₂O₃ from the Materials Project", "solid Zr₂O(AsO₄)₂ (structure by analogy)"]}}, "bader_charges": {"method": "Bader's partition of r²SCAN's density in our DFT code, on VASP's structures and spins, in units of e. They are usually much smaller than formal charges.", "by_the_cell's_charge": {"+1": {"guest": 2.78, "atom_that_it_replaces": 2.69, "nearest_neighbours": [{"element": "O", "count": 6, "mean_charge": -1.28, "in_the_perfect_crystal": -1.34}]}, "−1": {"guest": 1.87, "atom_that_it_replaces": 2.69, "nearest_neighbours": [{"element": "O", "count": 3, "mean_charge": -1.31, "in_the_perfect_crystal": -1.32}]}, "−5": {"guest": -0.23, "atom_that_it_replaces": 2.69, "nearest_neighbours": [{"element": "O", "count": 1, "mean_charge": -1.3, "in_the_perfect_crystal": -1.32}]}}}, "second_code": {"method": "Our DFT code repeated the stable states in r²SCAN as single points on VASP's structures and spins, with its own PAW files and its own energies of the elements. It then searched each for a lower electronic state, with the spin free and the atoms held. The structures, the band edges, any change in a larger supercell and any hydrogen-like estimate are taken from the first calculation, so those aren't checked.", "levels_above_valence_band": {"(+1/−1)": {"VASP_eV": 2.32, "dft_eV": 2.31, "difference_as_percent_of_the_gap": -0.1}, "(−1/−5)": {"VASP_eV": 4.91, "dft_eV": 4.9, "difference_as_percent_of_the_gap": -0.3}}, "formation_energy_from_the_elements_in_mid_gap": {"VASP_eV": 8.35, "dft_eV": 8.34, "difference_as_percent": -0.2}, "search_by_charge": {"+1": "It found no state more than 0.05 eV lower.", "−1": "It found no state more than 0.05 eV lower.", "−5": "It found no state more than 0.05 eV lower."}}, "g0w0": {"method": "Our DFT code ran G₀W₀ from r²SCAN, without spin–orbit coupling, on the host's own cell, with a k-mesh of 3×3×3, and on the defect's closed shells, with the supercell's 72 sites and one k-point. A closed shell's quasiparticle gives the level with the atoms held, and our own code corrects that for the cell's size, taking its charge as a point. VASP's energy of the relaxation that follows is added where an electron leaves, and subtracted where one arrives. A level that takes several electrons at once is the mean of its steps. These levels weren't converged in the cell's size or checked against measurements, and a d or f level can depend strongly on the functional from which G₀W₀ starts.", "host's_gap_eV": 5.5, "levels": {"(+1/−1)": {"r²SCAN's_level_as_percent_of_HSE06's_gap": 44, "G₀W₀'s_level_above_its_valence_band_eV": 2.36, "as_percent_of_its_gap": 43, "steps": [{"from_charge": 1, "to_charge": 0, "G₀W₀'s_level_with_the_atoms_held_eV": 4.69, "r²SCAN's_relaxation_energy_eV": 1.74, "change_in_a_larger_supercell_eV": -0.02}, {"from_charge": -1, "to_charge": 0, "G₀W₀'s_level_with_the_atoms_held_eV": 0.98, "r²SCAN's_relaxation_energy_eV": 0.8, "change_in_a_larger_supercell_eV": 0.01}]}}}}, "HSE06": {"method": {"name": "HSE06 supercell at one k-point, with the atoms relaxed from where r²SCAN left them after a search in PBEsol, and also from where the other hybrid did, and from the structures that were supplied afterwards, and corrected for its size, with r²SCAN's changes of energy in a larger supercell of 144 atoms", "program": "Our DFT code, after the semilocal runs in VASP 6.6.1, with our own scripts for the search, the relaxations and the size correction", "known_error": "As it's run here, 19 levels of single donors were 0.10 eV from measured ones on average, or 32% of their mean depth. It gave no value for 1 more, which may be the harder ones. The tests of the method as it's run here weren't blind: the calculation, and our rules for which values count, were refined after results on those cases had been seen, though nothing was fitted to them. With an earlier build of VASP, no larger supercell and the atoms held, a blind test missed our pass mark on 20 donors, whose depths were 0.13 eV from measured ones on average (59% of the mean depth)."}, "values": {"host_band_gap_eV": 5.29, "stable_charges": [1, -1, -5], "further_charges_may_be_stable": true, "transition_levels": [{"charges": "+1/-1", "above_valence_band_eV": 2.36, "below_conduction_band_eV": 2.93}, {"charges": "-1/-5", "above_valence_band_eV": 5.04, "below_conduction_band_eV": 0.24}]}}, "DD-RSH-CAM": {"method": {"name": "DD-RSH-CAM supercell at one k-point, with the atoms relaxed from where r²SCAN left them after a search in PBEsol, and also from where the other hybrid did, and from the structures that were supplied afterwards, and corrected for its size, with r²SCAN's changes of energy in a larger supercell of 144 atoms", "program": "Our DFT code, after the semilocal runs in VASP 6.6.1, with our own scripts for the search, the relaxations and the size correction", "known_error": "As it's run here, 20 levels of single donors were 0.15 eV from measured ones on average, or 50% of their mean depth, and mostly too deep. The tests of the method as it's run here weren't blind: the calculation, and our rules for which values count, were refined after results on those cases had been seen, though nothing was fitted to them. With an earlier build of VASP, no larger supercell and the atoms held, a blind test missed our pass mark on 17 donors, whose depths were 0.19 eV from measured ones on average (79% of the mean depth)."}, "values": {"host_band_gap_eV": 6.33, "stable_charges": [1, -1, -5], "further_charges_may_be_stable": true, "transition_levels": [{"charges": "+1/-1", "above_valence_band_eV": 3.08, "below_conduction_band_eV": 3.25}, {"charges": "-1/-5", "above_valence_band_eV": 5.76, "below_conduction_band_eV": 0.57}]}}}, "formation_energy_from_the_elements_in_mid_gap": {"about": "The guest comes from its element at 0 K, and any atom that it replaces returns to its own, so no compound limits their chemical potentials. The Fermi level is in the middle of HSE06's gap, and each method has its own lowest charge there. The elements have r²SCAN's structures and magnetic orders in each method, but for weak moments and moves worth under 0.05 eV, and any change that r²SCAN found in a larger supercell is added in each, unless the notes on HSE06 say otherwise. Unless it's noted otherwise, the r²SCAN and rev-vdW-DF2 values are VASP's, shifted by our DFT code's difference from it on single points in r²SCAN. The HSE06 value comes from the same code and supercells as its levels, with no dispersion forces. The rev-vdW-DF2 value comes from single points in VASP on r²SCAN's structures and spins, at each charge within 0.5 eV of the lowest in r²SCAN. HSE06's and rev-vdW-DF2's formation energies haven't been checked against measurements. HSE06's value rests on elemental Zr, and a hybrid is poorly suited to a metal with partly filled d bands.", "r²SCAN": {"program": "VASP, shifted towards our DFT code", "charge": -1, "energy_eV": 8.34}, "HSE06": {"program": "our DFT code", "charge": -1, "energy_eV": 8.17, "by_charge_with_fermi_level_at_valence_band_top_eV": {"+1": 6.09, "−1": 10.81, "−5": 30.99}}, "rev-vdW-DF2": {"program": "VASP, shifted towards our DFT code", "charge": -1, "energy_eV": 7.59}, "agreement": {"on_the_sign": "they agree", "spread_eV": 0.75, "spread_as_percent_of_the_mean_size": 9}}, "explaining_quantities": {"about": "These are for the first supercell, and the charges that came out stable, except those whose energy is only an estimate. Each functional relaxes from the last one's structure, and stops once it's predicted to gain under 8 meV more (16 in r²SCAN, after its first step), so distances may be a few hundredths of an Å off its own minimum, or still the last one's. One k-point can split bonds that should be equal, by as much as 6% for a soft centre in a narrow gap, and so a splitting of that size doesn't show a real distortion. A guest's move off its site may be false too. Orbitals are Kohn–Sham ones at the supercell's one k-point, which misses the band edges, and count from that functional's own valence-band top with no correction for the cell's charge, so they aren't transition levels. The nearest atoms needn't all be bonded.", "host_band_edges_on_r²SCAN's_structure_with_the_mean_potentials_aligned": {"r²SCAN": {"valence_band_top_eV": 0.0, "conduction_band_bottom_eV": 4.15}, "HSE06": {"valence_band_top_eV": -0.7, "conduction_band_bottom_eV": 4.51}}, "host_static_permittivity_in_r²SCAN_principal_values": [16.5, 21.0, 22.8], "r²SCAN": {"moments_and_shares": "within VASP's atomic spheres", "nearest_atoms_of_the_replaced_atom_Å": {"O": [2.06, 2.07, 2.15, 2.16, 2.17, 2.26, 2.26]}, "by_charge": {"+1": {"nearest_atoms_Å": {"O": [1.82, 1.83, 1.87, 1.88, 1.92, 2.09, 2.94]}, "guest_off_its_site_Å": 0.27, "largest_move_of_a_host_atom_Å": 0.47, "the_cell's_moment_μB": 0, "highest_filled_orbital": {"eV": -0.02, "percent_on_the_guest": 0}, "lowest_empty_orbital": {"eV": 3.41, "percent_on_the_guest": 26}}, "-1": {"nearest_atoms_Å": {"O": [1.84, 1.84, 1.88, 2.54, 2.58, 2.59, 2.7]}, "guest_off_its_site_Å": 0.37, "largest_move_of_a_host_atom_Å": 0.22, "the_cell's_moment_μB": 0, "highest_filled_orbital": {"eV": 0.83, "percent_on_the_guest": 28}, "lowest_empty_orbital": {"eV": 4.34, "percent_on_the_guest": 1}}, "-5": {"nearest_atoms_Å": {"O": [1.91, 2.38, 2.72, 2.86], "Zr": [2.68, 2.83, 2.85]}, "guest_off_its_site_Å": 1.12, "largest_move_of_a_host_atom_Å": 1.91, "the_cell's_moment_μB": 0, "highest_filled_orbital": {"eV": 2.56, "percent_on_the_guest": 39}, "lowest_empty_orbital": {"eV": 4.39, "percent_on_the_guest": 0}}}}, "HSE06": {"moments_and_shares": "Hirshfeld's and Voronoi's, in our DFT code", "nearest_atoms_of_the_replaced_atom_Å": {"O": [2.06, 2.06, 2.15, 2.15, 2.17, 2.26, 2.27]}, "by_charge": {"+1": {"nearest_atoms_Å": {"O": [1.75, 1.8, 1.81, 1.85, 1.86, 2.53, 2.88]}, "guest_off_its_site_Å": 0.24, "largest_move_of_a_host_atom_Å": 0.57, "the_cell's_moment_μB": 0, "highest_filled_orbital": {"eV": -0.08, "percent_on_the_guest": 0}, "lowest_empty_orbital": {"eV": 4.87, "percent_on_the_guest": 20}}, "-1": {"nearest_atoms_Å": {"O": [1.82, 1.82, 1.84, 2.6, 2.67, 2.68, 2.75]}, "guest_off_its_site_Å": 0.42, "largest_move_of_a_host_atom_Å": 0.25, "the_cell's_moment_μB": 0, "highest_filled_orbital": {"eV": 1.01, "percent_on_the_guest": 30}, "lowest_empty_orbital": {"eV": 5.49, "percent_on_the_guest": 0}}, "-5": {"nearest_atoms_Å": {"O": [1.9, 2.37, 2.76, 2.85], "Zr": [2.68, 2.82, 2.85]}, "guest_off_its_site_Å": 1.13, "largest_move_of_a_host_atom_Å": 1.91, "the_cell's_moment_μB": 0, "highest_filled_orbital": {"eV": 2.93, "percent_on_the_guest": 46}, "lowest_empty_orbital": {"eV": 5.51, "percent_on_the_guest": 1}}}}, "DD-RSH-CAM": {"moments_and_shares": "Hirshfeld's and Voronoi's, in our DFT code", "nearest_atoms_of_the_replaced_atom_Å": {"O": [2.05, 2.07, 2.14, 2.14, 2.16, 2.27, 2.29]}, "by_charge": {"+1": {"nearest_atoms_Å": {"O": [1.74, 1.79, 1.8, 1.84, 1.84, 2.58, 2.88]}, "guest_off_its_site_Å": 0.24, "largest_move_of_a_host_atom_Å": 0.59, "the_cell's_moment_μB": 0, "highest_filled_orbital": {"eV": -0.09, "percent_on_the_guest": 0}, "lowest_empty_orbital": {"eV": 6.07, "percent_on_the_guest": 18}}, "-1": {"nearest_atoms_Å": {"O": [1.79, 1.8, 1.82, 2.63, 2.73, 2.74, 2.77]}, "guest_off_its_site_Å": 0.45, "largest_move_of_a_host_atom_Å": 0.28, "the_cell's_moment_μB": 0, "highest_filled_orbital": {"eV": 1.26, "percent_on_the_guest": 35}, "lowest_empty_orbital": {"eV": 6.53, "percent_on_the_guest": 0}}, "-5": {"nearest_atoms_Å": {"O": [1.88, 2.39, 2.79, 2.85], "Zr": [2.69, 2.83, 2.85]}, "guest_off_its_site_Å": 1.13, "largest_move_of_a_host_atom_Å": 1.94, "the_cell's_moment_μB": 0, "highest_filled_orbital": {"eV": 3.27, "percent_on_the_guest": 48}, "lowest_empty_orbital": {"eV": 6.52, "percent_on_the_guest": 1}}}}}, "structure": {"host": {"relaxed_in": "r²SCAN", "relaxed_by": "our DFT code", "cell": {"a": 5.153, "b": 5.225, "c": 5.33, "beta": 99.41}, "sites": [["Zr", "4e", 0.2239, 0.0421, 0.2903], ["O", "4e", 0.0504, 0.7427, 0.5221], ["O", "4e", 0.4311, 0.167, 0.6554]], "starting_structure": "a measured one from the Crystallography Open Database"}, "defect_in_r²SCAN": {"supercell_vectors_Å": [[6.014, -5.225, -5.27], [6.014, 5.225, -5.27], [3.43, 0.0, 10.51]], "the_16_nearest_atoms_from_the_guest_by_charge_Å": {"+1": [["O", 1.5, -1.02, 0.1], ["O", 0.85, 1.36, -0.88], ["O", 0.62, 0.65, 1.63], ["O", -0.74, -1.02, -1.4], ["O", -1.5, 1.04, 0.57], ["O", -1.1, -1.44, 1.04], ["O", -1.47, 1.39, -2.13], ["Zr", 2.42, -0.37, 2.03], ["Zr", -0.53, 2.26, 2.38], ["Zr", -2.31, -2.48, -0.62], ["Zr", -2.81, -0.43, 2.02], ["O", 1.19, -1.88, 2.73], ["Zr", -2.33, 2.67, -0.7], ["Zr", 0.25, 2.22, -2.88], ["O", 3.44, 1.17, 0.76], ["O", -3.57, -1.08, 0.16]], "-1": [["O", 1.5, -1.06, 0.13], ["O", 0.86, 1.41, -0.82], ["O", 0.47, 0.62, 1.72], ["O", -2.04, 1.14, 1.0], ["O", -1.52, -1.73, 1.16], ["O", -1.06, -1.67, -1.67], ["O", -1.58, 1.09, -1.91], ["Zr", 2.22, -0.52, 2.1], ["Zr", -0.82, 2.1, 2.5], ["Zr", 0.07, 2.08, -2.77], ["O", 3.26, 1.06, 0.85], ["O", 0.97, -2.01, 2.76], ["Zr", -2.53, 2.47, -0.54], ["Zr", -3.0, -0.52, 2.07], ["Zr", 2.6, 2.56, -0.55], ["Zr", -2.53, -2.64, -0.55]], "-5": [["O", 0.99, 0.61, 1.51], ["O", -1.7, 0.18, -1.66], ["Zr", 0.05, 1.16, -2.41], ["O", 1.55, -2.11, 0.74], ["Zr", -2.42, 1.47, -0.09], ["Zr", 2.4, 1.53, -0.02], ["O", -2.34, 0.28, 1.62], ["O", -1.16, -2.59, -1.25], ["O", -1.02, 2.82, -1.16], ["Zr", -0.76, 1.11, 2.95], ["Zr", 1.73, -1.29, 2.51], ["O", -0.12, -0.82, 3.24], ["O", -1.38, 2.68, 1.5], ["O", 1.28, -0.35, -3.11], ["O", 1.75, 2.16, -1.95], ["O", 1.37, 3.21, 0.58]]}}}, "notes": {"on all the methods": ["Charges from +1 to −5 were calculated, in a supercell of 72 atoms whose images lie 9.6 Å apart. There, at one mean-value k-point, away from Γ, VASP relaxed 37 defect structures with PBEsol, and then, with r²SCAN, the best at each charge that the defect held. A relaxation stops, often at its first step in the second functional, once it is predicted to gain under 4 meV more in the first or 8 meV in the second (16 after its first step), and that gain is counted. One that runs out of steps may have up to 50 meV left. The size correction (after Kumagai and Oba) uses a static permittivity of 17 to 23 by axis. Of the structures in PBEsol, 12 began from random distortions, at charges of +1, 0 and −1. Where PBEsol left other forms near the best there, the lowest few were relaxed in r²SCAN too. Last, three in PBEsol began from the best structure of a nearby charge. That stage found no clearly lower state that is counted. After all that, five more structures were supplied, since other runs of ours suggested a lower state or a further stable charge. At −2, −3, −4 and −5 there were four from a separate search of ours for the same defect, in r²SCAN and HSE06, whose moves of the atoms were copied from a wider supercell. At −4 there was one that we had relaxed from the structure that was supplied at the next charge. Each was relaxed in r²SCAN in the first supercell and, if it was sound there, in the larger one, which decides. At −2, −3, −4 and −5 it gave the only state that the defect holds by itself in r²SCAN. This study's search in PBEsol hadn't reached −2, −3, −4 and −5.", "Only the nearest neighbours are listed, so longer bonds may be left out.", "Every value leaves out spin–orbit coupling, which in r²SCAN hardly changes the host's gap.", "The host was relaxed with its symmetry kept. On a coarser k-mesh that both codes took, VASP's gap with the supercell's PAW files differs from our DFT code's in HSE06 by +0.003 eV (+0.1%), and in DD-RSH-CAM by +0.014 eV (+0.2%).", "DD-RSH-CAM's share of exact exchange comes from the electronic permittivity in r²SCAN, and wasn't made self-consistent. Fitted to the screening in the random-phase approximation on r²SCAN's bands, its inverse range is 1.47 Å⁻¹.", "The search can still miss a lower structure. In 91 settled defects of a random sample, twelve further random starting structures at each charge that they held lowered the least energy at some Fermi level by over 0.1 eV in 11, in r²SCAN's first supercell. The median of those falls was 0.4 eV (17% of the gap), and the largest 1.9 eV. Counting unstable charges too, 27 of 424 states fell by over 0.1 eV. This record's values include no such further random structures.", "To scale any error here, 0.1 eV is 1.9% of this crystal's gap in HSE06. The tests and other runs of ours that the methods' notes cite mostly used earlier builds of the programs."], "on r²SCAN": ["Aligned by the mean electrostatic potential, HSE06's valence-band top lies 0.70 eV below r²SCAN's, and its conduction-band bottom 0.36 eV above r²SCAN's, whose gap is 4.15 eV with the supercell's settings. Unless it is said below, a deep level stays put while those edges move, so its depth changes by that edge's shift.", "With r²SCAN, VASP also relaxed the states that are stable or nearly so in a larger supercell, of 144 atoms whose images lie 12.5 Å apart, and corrected them likewise. That changed their energies by +0.03 eV at +1, +0.01 eV at 0, +0.02 eV at −1, +0.04 eV at −2, +0.08 eV at −3, +0.14 eV at −4 and +0.21 eV at −5. The results include those changes, while the structures and the relaxation that follows a capture are the first cell's. Any other charge takes the change of the nearest one that was repeated. Counting from the valence-band top, the first cell alone gave (+1/−1) at 2.32 eV; (−1/−5) at 4.86 eV.", "The level (+1/−1) takes more than one electron at once (negative U), and there the charge 0 lies 0.40 eV higher. The level (−1/−5) takes more than one electron at once (negative U), and there the charge −2 lies 0.46 eV higher, −3 lies 0.31 eV higher and −4 lies 0.40 eV higher.", "At a charge of +1, it has 6 O at 1.82 to 2.09 Å, where Zr had 7 O at 2.05 to 2.27 Å (of which 1 O is now 2.94 Å away), and lies 0.3 Å off the site. At a charge of −1, it has 3 O at 1.84 to 1.88 Å, where Zr had 7 O at 2.05 to 2.27 Å (of which 4 O are now 2.54 to 2.70 Å away), and lies 0.4 Å off the site. At a charge of −5, it has 2 O at 1.91 to 2.38 Å, where Zr had 7 O at 2.05 to 2.27 Å (of which 5 O are now 2.72 to 3.55 Å away), and lies 1.1 Å off the site, and one O atom has moved 1.9 Å off its site.", "At a charge of −3 it or the atoms near it can rearrange, but the best such structure that was found misses being stable by 0.31 eV where it comes nearest: it has 3 O at 1.90 to 2.30 Å, where Zr had 7 O at 2.05 to 2.27 Å (of which 4 O are now 2.46 to 3.12 Å away), and lies 0.7 Å off the site.", "Of that relaxation, 0.31 eV is the correction for the cell's size, mostly for the ions' polarisation beyond it. The motion and its forces are only those within the cell. By the forces that set off that motion, the phonons' mean energy is 40 meV, and so the Huang–Rhys factor is 43. That makes the band 0.62 eV wide at half its height in the cold, and 0.76 eV at 300 K. The two states' parabolas cross 0.15 eV up, which is the classical barrier to capture without light. Any error in HSE06's gap passes into these energies. That isn't among the levels above, since the state at a charge of 0 misses being stable by 0.40 eV where it comes nearest. In that state, with one unpaired electron and 59% of the atoms' spin on one As and two O, it has 5 O at 1.81 to 2.40 Å, where Zr had 7 O at 2.05 to 2.27 Å (of which 2 O are now 2.39 to 2.75 Å away), and lies 0.3 Å off the site. Stiff modes rule the phonons' mean energy, so the Huang–Rhys factor is a lower bound. The hole is taken from its band's edge, though by this method it first traps itself in this crystal, by 0.38 eV, which would lower the zero-phonon line by as much. In our tests of an earlier version of this method in GaN, emission peaks were 0.15 to 0.9 eV too low, or 4 to 26% of its gap.", "That near the conduction-band bottom, and at so high a charge, (−1/−5) may not lie in the gap at all, given the error of the correction for the cell's size. At a charge of −5 the correction for the cell's size is 2.5 eV. It takes the charge as a point, and hasn't been tested here at so high a charge, so what rests on that state is less sure than usual. The study stops at a charge of −5, though the defect may have room for more electrons. So a level may be missing, and the formation energy too high where the Fermi level is high.", "O₂ is taken as no richer than at 1000 K and 1 bar, and all else is at 0 K. With the Fermi level less than 0.99 eV above the valence-band top, or less than 1.56 eV below the conduction-band bottom, its energy is below zero, so it would form until it had pushed the Fermi level back.", "The size correction reaches 2.5 eV in the first supercell, so the energy at a charge of −4 and −5 is less sure. The level (−1/−5) lies inside r²SCAN's own conduction band, and would leave the gap if it moved with that edge to HSE06's. HSE06 often makes so wide a gap too narrow, by a few tenths of an eV or, in the widest, by over 2 eV, so levels may lie further from one edge or both than is given, and one just inside the true gap may be missed. The edges' error also passes into the formation energies of charged states, and of those with a shallow or localised carrier.", "The chemical potentials rest on energies at 0 K in r²SCAN, by our DFT code, of the elements, the host and any competing phases, each relaxed within its symmetry and searched for lower magnetic states in small cells. Those phases were picked from lists of known and predicted crystals by earlier calculations and learned potentials' estimates, so one may have been missed. Unmeasured cells that seem to be only the host with a little of the guest weren't counted.", "The potentials depend on a compound of which our lists have no measured structure. If it isn't really so stable, the defect would usually cost less."], "on HSE06": ["Our DFT code then relaxed the perfect cell and ten of the defect's structures in HSE06, on the same lattice. The perfect cell's atoms moved by up to 0.01 Å, which gained 0.04 eV, and the defect's structures were given the same moves beforehand. The valence-band top and the gap of 5.29 eV are HSE06's by our DFT code for the crystal's own cell, whose atoms were relaxed likewise, but on a k-mesh and with its symmetry kept. That widened the gap by 0.08 eV.", "At each structure's end our DFT code searched for a lower electronic state, with the net spin free. The atoms were held in that search, so it can miss a state that is lower only once they have moved. For the states that count it found none more than 0.03 eV lower.", "At a charge of +1 the defect was also relaxed from the structure and spin that it has in DD-RSH-CAM, which gave the state that counts, whose gain on relaxing is from there. Last, this hybrid relaxed the defect straight from each supplied structure. At −2, −3, −4 and −5 that gave the state that counts, whose gain on relaxing is from there.", "With r²SCAN, VASP also relaxed the states that are stable or nearly so in a larger supercell, of 144 atoms whose images lie 12.5 Å apart, and corrected them likewise. That changed their energies by +0.03 eV at +1, +0.01 eV at 0, +0.02 eV at −1, +0.04 eV at −2, +0.08 eV at −3, +0.14 eV at −4 and +0.21 eV at −5. HSE06 wasn't run in that cell, and its energies at those charges are given the same changes. Any other charge takes the change of the nearest one that was repeated. But the hybrid's state takes +0.06 eV at −4 instead, which is r²SCAN's change for another of its structures or spins.", "As the Fermi level rises through the gap, the defect's charge goes from +1 to −1, then −5. (+1/−1) lies 2.36 eV above the valence-band top and 2.93 eV below the conduction-band bottom. It takes more than one electron at once (negative U), and there the charge 0 lies 0.54 eV higher. (−1/−5) lies 5.04 eV above the valence-band top and 0.24 eV below the conduction-band bottom. It takes more than one electron at once (negative U), and there the charge −2 lies 0.51 eV higher, −3 lies 0.33 eV higher and −4 lies 0.48 eV higher.", "Counting from the valence-band top, the study from r²SCAN's energies, in HSE06's gap of 5.21 eV on r²SCAN's structure, has (+1/−1) at 2.32 eV; (−1/−5) at 4.91 eV.", "At a charge of +1, it has 5 O at 1.75 to 1.86 Å, where Zr had 7 O at 2.05 to 2.27 Å (of which 2 O are now 2.53 to 2.88 Å away). At a charge of −1, it has 3 O at 1.82 to 1.84 Å, where Zr had 7 O at 2.05 to 2.27 Å (of which 4 O are now 2.60 to 2.75 Å away), and lies 0.4 Å off the site. At a charge of −5, it has 2 O at 1.90 to 2.37 Å, where Zr had 7 O at 2.05 to 2.27 Å (of which 5 O are now 2.76 to 3.59 Å away), and lies 1.1 Å off the site, and one O atom has moved 1.9 Å off its site.", "At a charge of −3 it can rearrange, but the best such structure that was found misses being stable by 0.33 eV where it comes nearest: it has 4 O at 1.89 to 2.46 Å, where Zr had 7 O at 2.05 to 2.27 Å (of which 3 O are now 2.87 to 3.13 Å away), and lies 0.7 Å off the site.", "The defect's own relaxation in HSE06 gained 0.04 eV at +1, 0.05 eV at 0, 0.04 eV at −1, 0.16 eV at −2, 0.27 eV at −3, 0.53 eV at −4 and 0.71 eV at −5.", "The following capture's numbers are only for information, and aren't settled, since one of its two states isn't counted as stable. At a charge of −5 the defect can capture a hole from the valence-band top, which frees 4.57 eV. The atoms then rearrange, by 18.2 amu^½ Å in mass-weighted distance, and give 0.88 eV to phonons, so the emission peaks at 3.69 eV. Of that relaxation, 0.12 eV is the correction for the cell's size, mostly for the ions' polarisation beyond it. The motion and its forces are only those within the cell. An atom moves by 1.5 Å or more, even to the nearest copy of the final structure. Any error in HSE06's gap passes into these energies. So this capture's relaxation may include a step from one well to another, which one pair of parabolas doesn't describe, and no phonon energy, Huang–Rhys factor, barrier or width is given. This capture is at the level (−4/−5), 4.57 eV above the valence-band top and 0.72 eV below the conduction-band bottom. That isn't among the levels above, since the state at a charge of −4 misses being stable by 0.48 eV where it comes nearest. In that state, with one unpaired electron and 48% of the atoms' spin on one As, it has 1 O at 1.86 Å, where Zr had 7 O at 2.05 to 2.27 Å (of which 6 O are now 2.40 to 3.53 Å away), and lies 1.2 Å off the site, and one O atom has moved 1.3 Å off its site.", "That near the conduction-band bottom, and at so high a charge, (−1/−5) may not lie in the gap at all, given the error of the correction for the cell's size. At a charge of −5 the correction for the cell's size is 2.4 eV. It takes the charge as a point, and hasn't been tested here at so high a charge, so what rests on that state is less sure than usual. The study stops at a charge of −5, though the defect may have room for more electrons. So a level may be missing where the Fermi level is high.", "HSE06 often makes so wide a gap too narrow, by a few tenths of an eV or, in the widest, by over 2 eV, so levels may lie further from one edge or both than is given, and one just inside the true gap may be missed."], "on DD-RSH-CAM": ["Our DFT code then relaxed the perfect cell and ten of the defect's structures in DD-RSH-CAM, on the same lattice. The perfect cell's atoms moved by up to 0.06 Å, which gained 0.17 eV, and the defect's structures were given the same moves beforehand. The valence-band top and the gap of 6.33 eV are DD-RSH-CAM's by our DFT code for the crystal's own cell, whose atoms were relaxed likewise, but on a k-mesh and with its symmetry kept. That widened the gap by 0.17 eV. DD-RSH-CAM's share of exact exchange falls from 100% at short range to 21% at long range, which is the inverse of the crystal's electronic permittivity, and is half way between at 0.3 Å. Where a band edge is made of d levels whose shell isn't full, DD-RSH-CAM's gap can be far too wide: by 1 to 3 eV in the monoxides from MnO to NiO (Liu et al., 2020, J. Phys.: Condens. Matter 32, 015502). In our tests it is 0.7 eV too wide in TiO₂, whose shell is empty, and in LiCoO₂, whose cobalt has no moment, it is 6.5 eV where HSE06 gives 4.2.", "At each structure's end our DFT code searched for a lower electronic state, with the net spin free. The atoms were held in that search, so it can miss a state that is lower only once they have moved. For the states that count it found none more than 0.03 eV lower.", "At a charge of +1 the defect was also relaxed from the structure and spin that it has in HSE06, which gave no clearly lower state that it holds tightly. Last, this hybrid relaxed the defect straight from each supplied structure. At −2, −3, −4 and −5 that gave the state that counts, whose gain on relaxing is from there.", "With r²SCAN, VASP also relaxed the states that are stable or nearly so in a larger supercell, of 144 atoms whose images lie 12.5 Å apart, and corrected them likewise. That changed their energies by +0.03 eV at +1, +0.01 eV at 0, +0.02 eV at −1, +0.04 eV at −2, +0.08 eV at −3, +0.14 eV at −4 and +0.21 eV at −5. DD-RSH-CAM wasn't run in that cell, and its energies at those charges are given the same changes. Any other charge takes the change of the nearest one that was repeated. But the hybrid's state takes +0.06 eV at −4 instead, which is r²SCAN's change for another of its structures or spins.", "As the Fermi level rises through the gap, the defect's charge goes from +1 to −1, then −5. (+1/−1) lies 3.08 eV above the valence-band top and 3.25 eV below the conduction-band bottom. It takes more than one electron at once (negative U), and there the charge 0 lies 0.60 eV higher. (−1/−5) lies 5.76 eV above the valence-band top and 0.57 eV below the conduction-band bottom. It takes more than one electron at once (negative U), and there the charge −2 lies 0.55 eV higher, −3 lies 0.41 eV higher and −4 lies 0.48 eV higher.", "Counting from the valence-band top, the study from r²SCAN's energies, in HSE06's gap of 5.2 eV, has (+1/−1) at 2.32 eV; (−1/−5) at 4.91 eV. That puts (+1/−1) 2.89 eV and (−1/−5) 0.29 eV below HSE06's conduction-band bottom.", "At a charge of +1, it has 5 O at 1.74 to 1.84 Å, where Zr had 7 O at 2.05 to 2.30 Å (of which 2 O are now 2.58 to 2.88 Å away). At a charge of −1, it has 3 O at 1.79 to 1.82 Å, where Zr had 7 O at 2.05 to 2.30 Å (of which 4 O are now 2.63 to 2.77 Å away), and lies 0.4 Å off the site. At a charge of −5, it has 2 O at 1.88 to 2.39 Å, where Zr had 7 O at 2.05 to 2.30 Å (of which 5 O are now 2.79 to 3.64 Å away), and lies 1.1 Å off the site, and one O atom has moved 1.9 Å off its site.", "At a charge of −3 it can rearrange, but the best such structure that was found misses being stable by 0.41 eV where it comes nearest: it has 3 O at 1.87 to 2.35 Å, where Zr had 7 O at 2.05 to 2.30 Å (of which 4 O are now 2.47 to 3.14 Å away), and lies 0.7 Å off the site.", "The defect's own relaxation in DD-RSH-CAM gained 0.22 eV at +1, 0.16 eV at 0, 0.11 eV at −1, 0.18 eV at −2, 0.32 eV at −3, 0.57 eV at −4 and 0.80 eV at −5.", "The following capture's numbers are only for information, and aren't settled, since one of its two states isn't counted as stable. At a charge of −5 the defect can capture a hole from the valence-band top, which frees 5.28 eV. The atoms then rearrange, by 18.1 amu^½ Å in mass-weighted distance, and give 0.96 eV to phonons, so the emission peaks at 4.32 eV. Of that relaxation, 0.09 eV is the correction for the cell's size, mostly for the ions' polarisation beyond it. The motion and its forces are only those within the cell. An atom moves by 1.5 Å or more, even to the nearest copy of the final structure. Any error in DD-RSH-CAM's gap passes into these energies. So this capture's relaxation may include a step from one well to another, which one pair of parabolas doesn't describe, and no phonon energy, Huang–Rhys factor, barrier or width is given. This capture is at the level (−4/−5), 5.28 eV above the valence-band top and 1.05 eV below the conduction-band bottom. That isn't among the levels above, since the state at a charge of −4 misses being stable by 0.48 eV where it comes nearest. In that state, with one unpaired electron and 50% of the atoms' spin on one As, it has 1 O at 1.83 Å, where Zr had 7 O at 2.05 to 2.30 Å (of which 6 O are now 2.44 to 3.51 Å away), and lies 1.2 Å off the site, and one O atom has moved 1.3 Å off its site.", "At a charge of −5 the correction for the cell's size is 2.4 eV. It takes the charge as a point, and hasn't been tested here at so high a charge, so what rests on that state is less sure than usual. The study stops at a charge of −5, though the defect may have room for more electrons. So a level may be missing where the Fermi level is high."]}, "run_times": ["HSE06 single point, with a search for lower states, in our DFT code (72 atoms): 295 s on 8 vCPUs (AMD EPYC).", "HSE06 relaxation, with a search for lower states, in our DFT code (72 atoms): 188 s on 8 vCPUs (AMD EPYC).", "HSE06 band edges of the host in our DFT code (12 atoms): 12 s on 16 vCPUs (AMD EPYC).", "HSE06 relaxation of the host's own cell in our DFT code (12 atoms): 41 s on 8 vCPUs (AMD EPYC).", "HSE06 band edges of the host in our DFT code (12 atoms): 31 s on 8 vCPUs (Intel Xeon).", "HSE06 relaxation, with a search for lower states, in our DFT code, 5 runs (72 atoms): 16 to 28 s each on one H200.", "DD-RSH-CAM single point, with a search for lower states, in our DFT code (72 atoms): 439 s on 8 vCPUs (AMD EPYC).", "DD-RSH-CAM relaxation, with a search for lower states, in our DFT code (72 atoms): 479 s on 8 vCPUs (AMD EPYC).", "DD-RSH-CAM band edges of the host in our DFT code (12 atoms): 20 s on 16 vCPUs (AMD EPYC).", "DD-RSH-CAM relaxation of the host's own cell in our DFT code (12 atoms): 230 s on 8 vCPUs (Intel Xeon).", "DD-RSH-CAM band edges of the host in our DFT code (12 atoms): 51 s on 8 vCPUs (AMD EPYC).", "DD-RSH-CAM relaxation, with a search for lower states, in our DFT code, 5 runs (72 atoms): 26 to 47 s each on one H200.", "HSE06 relaxation, with a search for lower states, in our DFT code, 6 runs (72 atoms): 19 to 28 s each on one H100.", "HSE06 single point, with a search for lower states, in our DFT code (72 atoms): 15 s on one H100.", "DD-RSH-CAM relaxation, with a search for lower states, in our DFT code, 6 runs (72 atoms): 20 to 43 s each on one H100.", "DD-RSH-CAM single point, with a search for lower states, in our DFT code (72 atoms): 23 s on one H100.", "HSE06 single point of a reference in our DFT code, 2 runs (2 atoms): 41 to 57 s each on 8 vCPUs (AMD EPYC).", "r²SCAN single point, with a search for lower states, in our DFT code, 4 runs (72 atoms): 36 to 106 s each on 8 vCPUs (AMD EPYC, AMD EPYC 9755).", "r²SCAN single point of a reference in our DFT code, 2 runs (2 atoms): 6 to 8 s each on 8 vCPUs (AMD EPYC).", "G₀W₀ of the host in our DFT code (12 atoms): 22 s on 16 vCPUs (AMD EPYC).", "G₀W₀ of a doped supercell in our DFT code, 2 runs (72 atoms): 84 to 85 s each on 16 vCPUs (AMD EPYC)."]}